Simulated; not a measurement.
{"formula": "Ga3AsS3", "space_group": "Cm", "property": "elastic stiffness", "method": {"name": "r²SCAN, from the stresses under strains of about 1% with the atoms relaxed, at 0 K", "program": "dft", "known_error": "In our tests of r²SCAN on semiconductors and insulators without moments, the bulk modulus was typically 6% from the measured one (167 crystals), and the shear modulus 4%, mostly too high (57)."}, "notes": ["The constants are the independent ones, in Voigt's notation, with x along a and y in the plane of a and b.", "The first three moduli are a polycrystal's, as Hill's means of Reuss's and Voigt's bounds, and they give the sound speeds and the Debye temperature. The hydrostatic bulk modulus is a single crystal's, in the limit of zero pressure. The minimum conductivity is Cahill's estimate of what vibrations alone would carry in the same solid fully disordered, at high temperature, and isn't the crystal's.", "An elastically stable crystal can still have unstable vibrations.", "The remaining notes are on the crystal's structure and ground state.", "The gap in r²SCAN is typically 20 to 30% too narrow, by our tests."], "structure": {"cell": {"a": 12.757, "b": 3.783, "c": 6.638, "beta": 99.28}, "sites": [["Ga", "2a", 0, 0, 0], ["Ga", "2a", 0.2238, 0, 0.7624], ["Ga", "2a", 0.4926, 0, 0.4969], ["As", "2a", 0.418, 0, 0.8096], ["S", "2a", 0.1756, 0, 0.0666], ["S", "2a", 0.6749, 0, 0.5527], ["S", "2a", 0.9311, 0, 0.3077]], "relaxed_in": "r²SCAN", "starting_structure": "a calculated one, made by putting other elements into a structure from the Materials Project or the Crystallography Open Database and relaxing it with the learned potential PET-OMat"}, "values": {"bulk_modulus_GPa": 45.1, "shear_modulus_GPa": 28.1, "young_modulus_GPa": 69.9, "poisson_ratio": 0.24, "elastically_stable": true, "elastic_constants_GPa": {"C11": 94.4, "C12": 10.7, "C13": 19.7, "C22": 116, "C23": 27.1, "C33": 88.2, "C44": 33.6, "C55": 20.5, "C66": 18.8, "C15": -2.4, "C25": 2.6, "C35": -13.3, "C46": 3.8}, "density_g_per_cm3": 3.99, "hydrostatic_bulk_modulus_GPa": 44.2, "bulk_modulus_bounds_GPa": [44.2, 46.0], "shear_modulus_bounds_GPa": [25.6, 30.7], "universal_anisotropy_index": 1.0, "bulk_over_shear_modulus": 1.6, "young_moduli_along_x_y_z_GPa": [89.8, 105, 69.9], "linear_compressibilities_along_x_y_z_per_TPa": [8.3, 5.71, 8.61], "longitudinal_sound_speed_km_per_s": 4.55, "transverse_sound_speed_km_per_s": 2.65, "mean_sound_speed_km_per_s": 2.94, "debye_temperature_K": 310, "minimum_lattice_thermal_conductivity_W_per_m_K": 0.69}, "ground_state": {"method": "r²SCAN", "program": "dft", "energy_above_hull_meV_per_atom": 22, "magnetic_order": "none"}, "run_times": {"this_property": ["r²SCAN relaxation in a fixed cell for the elastic constants, 9 runs (7 atoms, 128 k-points): from 25 s (4 steps) to 74 s (3 steps) on 4 vCPUs, summing to 6.9 min."]}}